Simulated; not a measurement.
{"formula": "K2AgBi", "space_group": "Cmcm", "property": "lattice thermal conductivity", "of": {"temperature_K": 300}, "method": {"name": "the phonons' Boltzmann equation with three-phonon, four-phonon and isotope scattering, and wave-like tunnelling between branches, on forces from r²SCAN+rVV10", "program": "The DFT code, phono3py 4.13 and FourPhonon 1.3, with our own scripts for the force constants", "known_error": "In our test of r²SCAN near 300 K on 7 crystals with such strongly damped phonons, it was typically a factor of 1.4 from the measured value, and mostly too low."}, "notes": ["The conductivity is a mean over directions, for the perfect lattice as it is at 0 K, whether or not that survives to this temperature.", "The force constants were fitted to the forces in 140 randomly displaced supercells, with Born charges found by perturbation theory with r²SCAN.", "The strongest bonds set the cubic forces' share, which says little of a loosely held atom.", "The carriers' medians are weighted by the heat that each mode carries, and that of the free path needn't be the product of the other two. These medians follow whichever modes still carry the heat, so more scattering can raise them.", "Branches are counted from the lowest at each wavevector.", "The phonons' mesh has 1,386 wavevectors, and a listed mode's share of the heat is that of all its equivalent wavevectors together. The modes nearest Γ also stand for the longer waves that the mesh misses, so their shares, and those of the lowest frequencies, depend on the mesh. The four-phonon rates are sampled at random, so the lifetime and share of a mode that is scattered mostly that way can be far off.", "Tunnelling between branches is in the conductivity, and is left out of the shares of the heat and of the medians.", "Wavevectors q are in the reciprocal axes of the conventional cell.", "The vibrations are calculated without spin–orbit coupling, which can shift them with such heavy atoms.", "The remaining notes are on the crystal's structure and ground state.", "The gap in r²SCAN+rVV10 is typically 20 to 30% too narrow, by our tests.", "With spin–orbit coupling a gap in r²SCAN+rVV10 is usually too narrow, so it needn't be nearer the real one than the gap without."], "caution": "Some of these results are doubtful; see the notes after them.", "structure": {"cell": {"a": 10.543, "b": 8.387, "c": 6.286}, "sites": [["K", "8g", 0.1732, 0.3486, 0.25], ["Ag", "4a", 0, 0, 0], ["Bi", "4c", 0, 0.7271, 0.25]], "relaxed_in": "r²SCAN+rVV10", "starting_structure": "a measured one from the Crystallography Open Database"}, "values": {"conductivity_W_per_m_K": 0.78, "conductivity_by_axis_W_per_m_K": {"a": 0.79, "b": 0.69, "c": 0.85}, "isotopically_pure_conductivity_W_per_m_K": 0.78, "conductivity_in_100_nm_grains_W_per_m_K": 0.6, "conductivity_by_axis_within_one_100_nm_grain_W_per_m_K": {"a": 0.57, "b": 0.52, "c": 0.69}, "frequency_below_which_heat_is_carried_in_100_nm_grains_cm-1": {"50%": 26, "90%": 95}, "percent_of_heat_by_the_lowest_three_branches_in_100_nm_grains": 72, "lattice_thermal_diffusivity_mm2_per_s": 0.66, "isochoric_heat_capacity_MJ_per_m3_K": 1.17, "heat_carriers": {"median_free_path_nm": 18, "median_speed_km_per_s": 1.4, "median_lifetime_ps": 11, "percent_of_heat_capacity_that_carries_half_the_heat": 0.94}, "frequency_below_which_heat_is_carried_cm-1": {"50%": 22, "90%": 87}, "percent_of_heat_by_frequency_cm-1": {"0 to 20": 45, "20 to 40": 34, "40 to 60": 3, "60 to 80": 6, "80 to 100": 6, "100 to 120": 3, "over 120": 3}, "percent_of_heat_by_branch": {"1": 28, "2": 28, "3": 23, "4": 1, "5": 0, "6": 0, "7 to 24": 19}, "modes_that_carry_the_most_heat": [{"branch": 3, "at": "q = (1/7, 0, 0)", "equivalent_wavevectors": 2, "frequency_cm-1": 13, "speed_km_per_s": 2.8, "lifetime_ps": 71, "percent_of_heat": 3.0}, {"branch": 2, "at": "q = (1/7, 1/9, 1/11)", "equivalent_wavevectors": 8, "frequency_cm-1": 13, "speed_km_per_s": 2.0, "lifetime_ps": 36, "percent_of_heat": 2.5}, {"branch": 3, "at": "q = (0, 1/9, 0)", "equivalent_wavevectors": 2, "frequency_cm-1": 12, "speed_km_per_s": 2.6, "lifetime_ps": 63, "percent_of_heat": 2.3}, {"branch": 2, "at": "q = (1/7, 0, 0)", "equivalent_wavevectors": 2, "frequency_cm-1": 6, "speed_km_per_s": 1.2, "lifetime_ps": 220, "percent_of_heat": 1.9}, {"branch": 2, "at": "q = (1/7, 1/9, 0)", "equivalent_wavevectors": 4, "frequency_cm-1": 11, "speed_km_per_s": 1.7, "lifetime_ps": 73, "percent_of_heat": 1.9}, {"branch": 1, "at": "q = (0, 0, 1/11)", "equivalent_wavevectors": 2, "frequency_cm-1": 6, "speed_km_per_s": 1.3, "lifetime_ps": 190, "percent_of_heat": 1.9}, {"branch": 1, "at": "q = (1/7, 1/9, 0)", "equivalent_wavevectors": 4, "frequency_cm-1": 10, "speed_km_per_s": 1.7, "lifetime_ps": 69, "percent_of_heat": 1.8}, {"branch": 3, "at": "q = (1/7, 1/9, 0)", "equivalent_wavevectors": 4, "frequency_cm-1": 15, "speed_km_per_s": 2.3, "lifetime_ps": 34, "percent_of_heat": 1.7}], "heat_capacity_weighted_anharmonic_linewidth_percent_of_frequency": 7.3, "that_linewidth_without_four_phonon_scattering_percent": 3.0, "cubic_forces_at_classical_thermal_displacements_percent_of_harmonic": 28, "four_phonon_percent_of_heat_carrying_phonons_scattering": 19, "tunnelling_percent_of_conductivity": 10}, "ground_state": {"method": "r²SCAN+rVV10", "program": "dft", "energy_above_hull_meV_per_atom": 0, "magnetic_order": "none"}, "notes_on_the_results": {"notes": ["The conductivity would be 30% higher without four-phonon scattering, and unchanged in the relaxation-time approximation.", "Our own correction for the longest sound waves, which phono3py's mesh samples poorly, gives 11% of the conductivity.", "The grains' walls are taken to scatter every phonon. The conductivity in grains includes 0.08 W/(m K) of tunnelling, which was calculated again with the walls' scattering added to the modes' widths. The values by axis within one grain include tunnelling.", "Tunnelling isn't calculated again for the mean values without four-phonon scattering and with one isotope of each element, but is held at 0.08 W/(m K).", "By the fitted force constants, the lowest optical mode at Γ is 48 cm⁻¹, with 84% of its kinetic energy on Ag and 13% on Bi; and the lowest mode of the waves that double the cell, at the zone-boundary point q = (1, 0, 0), is 16 cm⁻¹, moving the atoms mostly along a, with 65% of its kinetic energy on Bi and 35% on K. Under 40 cm⁻¹ the fit can be off by tens of cm⁻¹, and can hide a weak instability. A mode can be low because its atoms are heavy, so these shares needn't show which atom is held most loosely.", "At 300 K its phonons are strongly damped. Heat then also shifts their frequencies, which is left out, and can change the value by a third or more.", "A separate calculation of its harmonic spectrum, by frozen waves, found no imaginary mode at its own wavevectors.", "The remaining notes are on the crystal's structure and ground state.", "The crystal's relaxation began in space group C222_1 with 8 atoms in the primitive cell, and ended within 0.03 Å of the higher symmetry of space group Cmcm."]}, "run_times": {"this_property": ["Drawing of randomly displaced supercells: 1 s on 4 vCPUs (AMD EPYC).", "r²SCAN+rVV10 single point, 114 runs: from 8 s (24 atoms, 12 k-points) to 23 s (24 atoms, 3×3×3 k-mesh) on 16 vCPUs, summing to 24 min.", "r²SCAN+rVV10 single point, 30 runs: from 15 s (24 atoms, 6 k-points) to 28 s (32 atoms, 4 k-points) on 4 vCPUs (AMD EPYC), summing to 11 min.", "r²SCAN DFPT permittivity and Born charges with their ground state (8 atoms, 105 k-points, further k-points of its own for the field's response): 48 s on 16 vCPUs (AMD EPYC).", "phono3py and FourPhonon, phonon Boltzmann transport with three-phonon scattering and randomly sampled four-phonon processes, after a fit of force constants to given forces (8 atoms, 1,386 three-phonon q-points): 5.2 min on 16 vCPUs (AMD EPYC).", "Together these used 8.7 vCPU-hours."]}}